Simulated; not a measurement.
{"formula": "LiYAs2O7", "space_group": "C2", "property": "refractive index and optical absorption", "method": {"name": "r²SCAN by independent particles, moved to HSE06's gap, without excitons, local fields, phonons or spin–orbit coupling", "program": "dft", "known_error": "In our tests on 54 crystals with direct gaps over 1.2 eV, it missed the refractive index measured below the gap by 3% on average, while Abbe numbers were about a quarter too high, and absorption near the edge was often only half the measured."}, "notes": ["The remaining notes are on the crystal's structure and ground state.", "The gap in r²SCAN is typically 20 to 30% too narrow, by our tests."], "values": {"refractive_index_at_long_wavelengths": 1.7, "electronic_permittivity": 2.9, "refractive_index_at_589_nm": 1.72, "refractive_index_at_589_nm_by_polarisation": {"at 8° from a": 1.71, "nearly perpendicular to the ab plane": 1.72, "along b": 1.73}, "birefringence_at_long_wavelengths": 0.025, "birefringence_at_589_nm": 0.024, "abbe_number": 53, "onset_of_direct_absorption_at_1_per_μm_eV": 5.98, "onset_above_band_gap_eV": 0.16, "onset_of_direct_absorption_at_10_per_μm_eV": 6.85, "direct_absorption_at_589_nm_per_μm": 0, "efficiency_of_an_ideal_solar_cell_0.5_μm_thick_by_direct_absorption_percent": 0.0}, "structure": {"cell": {"a": 6.944, "b": 8.991, "c": 4.979, "beta": 103.58}, "sites": [["Li", "2a", 0, 0, 0], ["Y", "2a", 0, 0.3812, 0], ["As", "4c", 0.2181, 0.7083, 0.4094], ["O", "2b", 0, 0.7603, 0.5], ["O", "4c", 0.1168, 0.1923, 0.2876], ["O", "4c", 0.1967, 0.5492, 0.2362], ["O", "4c", 0.2437, 0.8543, 0.2109]], "relaxed_in": "r²SCAN", "starting_structure": "a guess, made by putting other elements into a known structure and scaling its cell"}, "ground_state": {"method": "r²SCAN", "program": "dft", "energy_above_hull_meV_per_atom": 69, "magnetic_order": "none"}, "notes_on_the_results": {"notes": ["Every transition is moved up by 1.23 eV, which makes the least direct gap 5.92 eV, as in HSE06. The band gap in HSE06 is 5.82 eV, and without phonons nothing is absorbed between the two.", "The transition across r²SCAN's least direct gap, at Γ, is allowed: its Kane energy 2|p|²/m is 1.38 eV, as a mean over polarisations.", "Some polarisation reaches 1 per μm at 5.93 eV, and at 6.46 eV all of them do, a spread of 0.53 eV. The first polarisation lies at 34° from a and the last at 42° from c, 84° apart.", "Up to 13 eV, the mean ε₂, smoothed by 0.1 eV, has peaks of 3.5 at 9.1 eV, 3.3 at 10.1 eV and 3.6 at 11.3 eV.", "The onsets share the error of HSE06's gap. In our tests on crystals other than halides to which it gave 4 to 6 eV, HSE06 missed 14 measured band gaps by 0.4 eV on average, nearly always too narrow, and 28 edges of absorption by as much, either way."]}, "run_times": {"this_property": ["HSE06 single point with band energies (11 atoms, 36 k-points, bands at 4 k-points): 23 s on 16 vCPUs (Intel Xeon).", "r²SCAN single point with independent-particle optics (11 atoms, 120 k-points, 60-point k-mesh for the optics, 82 bands, k·p interpolation between the k-points): 57 s on 4 vCPUs (Intel Xeon).", "r²SCAN single point with independent-particle optics (11 atoms, 120 k-points, 1 k-point for the optics, 27 empty bands): 29 s on 4 vCPUs (Intel Xeon).", "Together these used 12 vCPU-minutes."]}}